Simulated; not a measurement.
{"title": "HF breaking the Si–N back bond (to *NH) of (*N)₂(*NH)SiCl, with a second HF as the proton's relay, on β-Si₃N₄(0001) with 6.0 Cl and 6.0 NH per nm²", "sort": "cleavage of a back bond", "process": "chemical etching, by neutral molecules or atoms in a vacuum, with no ions, light or solvent", "equation": "(*N)₂(*NH)SiCl + HF(g) + HF(g) → (*N)₂SiClF + *NH₂ + HF(g)", "notation": "A star marks an atom that is bound to the rest of the solid, a dot a dangling bond, and (g) one molecule or atom in the gas.", "surface": "β-Si₃N₄(0001) with 6.0 Cl and 6.0 NH per nm².", "molecules": ["HF, hydrogen fluoride"], "series": [{"series": "A molecule breaks one of a surface atom's bonds (the etchant: HF; the surface: β-Si₃N₄(0001) with 6.0 Cl and 6.0 NH per nm²; the site: 1; the bond: to *NH (a back bond); the atom's end groups: Cl; the atom's bonds to the solid: 3)", "what_changes": "the proton's relay", "here": "HF"}, {"series": "A molecule breaks one of a surface atom's bonds (the etchant: HF; the proton's relay: HF; the surface: β-Si₃N₄(0001) with 6.0 Cl and 6.0 NH per nm²; the site: 1; the atom's end groups: Cl; the atom's bonds to the solid: 3; the kind of bond: one to the solid)", "what_changes": "the bond", "here": "to *NH (a back bond)"}, {"series": "A molecule breaks one of a surface atom's bonds (the etchant: HF; the proton's relay: HF; the atom's end groups: Cl; the atom's bonds to the solid: 3; the kind of bond: one to the solid)", "what_changes": "the surface and its site, and where an atom has unlike bonds the one that breaks", "here": "β-Si₃N₄(0001) with 6.0 Cl and 6.0 NH per nm²; site 1; (*N)₂(*NH)SiCl; bond to *NH (a back bond)"}], "method": {"slab": "The slab was cut from the bulk crystal, with five atomic planes. Its lowest layers are held at the bulk's places, and their cut bonds are capped with H. Its top was annealed with the learned potential PET-MAD-S 1.6, and r²SCAN+rVV10 then chose among several forms. For this record DFT relaxed all but the 60 held atoms of the slab's 141 (Si₄₅N₆₀H₂₇Cl₉), in a periodic cell of 13.16 by 13.16 Å at 120° (1.50 nm²) that is 27.5 Å high. The cell's sides and the held atoms' places were set beforehand, with our DFT code, another plane-wave PAW code.", "dft": "Plane-wave PAW DFT in VASP 6.6.1, with a cutoff of 500 eV, the Γ point alone, Gaussian smearing of 0.01 eV and a dipole correction. Each gas is one molecule in a box, at the same cutoff. The PAW datasets are VASP's Cl_h, F_GW_new, H_GW, N_GW_new and Si, whose projectors are applied in real space on slabs. Structures were converged on r²SCAN+rVV10's own forces, to 0.03 eV/Å unless a doubt says otherwise, by our optimiser, in which a learned potential only chooses the next point. Each energy is then a single point from a fresh start, with its total moment held at a whole number. Where a closed shell on a slab had orbitals that polarise easily, or a narrow gap, a start with opposed moments was tried too, and a triplet if that won, if the gap was narrow or, in r²SCAN+rVV10, if one atom had filled and empty levels close together. A molecule with a small gap was tried at other total moments. Other methods began from r²SCAN+rVV10's moments, and on a slab kept an open shell's total. The lowest state is given, and that search can miss a lower one. The values in HSE06-D3(BJ), rev-vdW-DF2 and RPBE are such single points on r²SCAN+rVV10's structures, and not those methods' own minima or saddles. RPBE has no dispersion term, so can put a state that dispersion binds, as it does a large adsorbed molecule, far too high. Short launches in RPBE start each run, seed its spins, and print the charges of r²SCAN+rVV10's orbitals, which they then hold still. Their energies and forces, of which VASP can warn, aren't used. HSE06's exact exchange is on VASP's coarser grid (PRECFOCK = Fast), which by an estimate puts about 1% of such cases off by 0.02 to 0.05 eV, or over 10% of a small value.", "search": "Paths were searched with the potential PET-MAD (PET-MAD-S 1.6, learned from r²SCAN without spin), with D3(BJ) added. From 1 choice of reacting atoms it relaxed 288 poses with the bonds half made, tried to climb from 6 of them to saddles, and drove the bonds from 78 other starts, and found 1 path. 2 of the lowest paths were then tried in DFT. The record gives one that runs downhill from the gas if there is one, and otherwise the lowest, preferring those without side reactions. Each saddle has a negative curvature in DFT, and was followed down on both sides. A lower path, or another reaction altogether, may exist. Any barrier between the gas and the path's start wasn't searched for in DFT. Beside those counts, a second search from 22 new starts, with another learned potential, offered DFT one further path. The lowest product was also sought by a second search, from new starts. Adsorbed forms were then sought again, by 236 relaxations on PET-MAD, this time also keeping those in which a proton passes to a base. DFT relaxed none of the new forms.", "clusters": "A value “on a cluster” is the slab's in HSE06-D3(BJ), plus the named method's less HSE06-D3(BJ)'s on H15ClF2N4Si4, which is cut from each structure around the reacting atoms, with H on its 11 cut bonds. A gas is its own cluster. Those runs are PySCF's, all-electron and scalar-relativistic (X2C), with density fitting and no counterpoise correction. The functionals are in x2c-TZVPPall with added diffuse functions, and the VV10 and rVV10 terms are evaluated on densities that were converged without them. CCSD(T) is on restricted Hartree–Fock orbitals in x2c-TZVPPall, with a frozen core, and without the empty natural orbitals that MP2 and HSE06 hardly fill. MP2 adds those orbitals and the step to x2c-QZVPPall with diffuse functions, without extrapolating. Whatever the cluster leaves out, such as most of a molecule's binding by dispersion, stays the hybrid's. As a test of the cut, the change from r²SCAN+rVV10 to HSE06-D3(BJ) in the barrier differs by 0.01 eV between cluster and slab, or 0% of that value. In six steps of deposition, ωB97M-V's values on a cluster lay a mean 0.07 eV (6%) from its values on the whole slab in our DFT code, mostly binding more, and 0.19 eV (25%) for one adsorption.", "zero_point_terms": "They are harmonic, from the vibrations of 11 atoms at and around the reacting bonds, with all the others held. DFT's are from central differences of 0.03 Å, which soften the turning of an X–H, so that a free H₂'s or HF's reads up to about 200i cm⁻¹. "}, "known_errors": ["Where 17 saddles from the same search were set against experiments, mostly for small molecules on silicon and metals, r²SCAN+rVV10's energy from the gas was off by 0.38 eV on average (70% of their mean size), and too low in 16. Against seven measured activation energies of eliminations from silanes, halodisilanes and germanes in the gas, r²SCAN+rVV10 with zero-point terms was off by 0.18 eV on average (8%), and missed our mark on the changes between like reactions (0.28 eV off, or about 100% of their mean size). On those molecules ωB97M-V (7%) and CCSD(T) (5%) met our marks. The highest step of one atom's removal didn't predict the measured activation energies of eight whole etches of Si and SiO₂, and missed our mark. Three of those, all by halogens or their atoms, had a stage for which no path to a stable product was found, and the other five were off by 0.8 eV on average (about 80%). These checks, and any counts of repeated searches, are from calculations in our DFT code, another code. The quickest 26 of 28 steps that were searched afresh in both codes had the same sort of outcome, though in one a search found only a part of the path. Their r²SCAN+rVV10 barriers and other energies differed by a mean 0.018 eV (under 2%), and by at most 0.05 eV but for two reaction energies (0.13 and 0.28 eV), whose searches probably found different products. The other 2 weren't compared.", "In a random 44 steps with a whole barrier, a harder search from another seed moved that by a mean 0.04 eV (3%), and lowered no highest saddle by over 0.05 eV, but in two it found only a barrier 0.3 or 0.5 eV (5 or 48%) higher. Of eight with a partial or stray path, it lowered one by 1.05 eV (75% of those barriers' mean). Of 11 with no barrier, it gave a saddle in one. ", "Energies are electronic ones, extrapolated to no smearing, with no zero-point, thermal or entropy terms and no spin–orbit coupling. They hold for this slab and coverage, and the slab's size wasn't varied for this case.", "A lower adsorbed form may still lie nearby. "], "doubts": ["Some of these results are doubtful; see the notes after them."], "reacting_bonds": {"mechanism_searched": "The reacting Si atom gains F, and the N atom from which it parts gains H. The proton goes by way of a second HF, which takes it and gives up one of its own.", "site_and_mechanism": "by a relay", "bonds_to_form": ["Si85–F142", "F144–H143", "N99–H145"], "bonds_to_break": ["F142–H143", "F144–H145", "Si85–N99"]}, "outcome": "Two saddles were found on the path. The step's largest rise is from the adsorbed complex to the products apart. Its path passes a lower adduct in which the bond stays as a dative one (intermediate 2, 0.87 eV below the product in r²SCAN+rVV10 with the relay still bound, and perhaps far less without it), and like steps that are written as additions stop at that adduct.", "values": [{"quantity": "barrier", "definition": "The energy of saddle 2 less that of the adsorbed complex. It's the path's largest rise from a minimum to a later saddle. The path itself starts 0.59 eV above the latter, and no barrier between those two was calculated. Each method takes its own largest such value, among the sound states that it calculated, so in CCSD(T) on a cluster, HSE06-D3(BJ), RPBE and ωB97M-V on a cluster it's from the adsorbed complex to saddle 1.", "eV": {"r²SCAN+rVV10": 1.64, "CCSD(T) on a cluster": 1.92, "HSE06-D3(BJ)": 1.8, "rev-vdW-DF2": 1.57, "RPBE": 2.25, "ωB97M-V on a cluster": 1.77}}, {"quantity": "saddle's energy from the gas", "definition": "The energy of saddle 2 less that of the reactants apart. It's negative where the saddle lies below the gas's level. Each method takes its own largest such value, among the sound states that it calculated, so in CCSD(T) on a cluster, HSE06-D3(BJ), RPBE and ωB97M-V on a cluster it's from the reactants apart to saddle 1.", "eV": {"r²SCAN+rVV10": 1.05, "CCSD(T) on a cluster": 1.47, "HSE06-D3(BJ)": 1.31, "rev-vdW-DF2": 1.08, "RPBE": 2.13, "ωB97M-V on a cluster": 1.29}}, {"quantity": "reverse barrier", "definition": "The energy of saddle 1 less that of intermediate 2. It's the largest such rise on the way back from the path's end.", "eV": {"r²SCAN+rVV10": 0.9, "CCSD(T) on a cluster": 1.05, "HSE06-D3(BJ)": 0.95, "rev-vdW-DF2": 0.85, "RPBE": 1.07, "ωB97M-V on a cluster": 0.97}}, {"quantity": "largest rise", "definition": "Each method's own largest rise from one state to a later one, between the reactants and the products, among the states that it calculated. In r²SCAN+rVV10 it's from the adsorbed complex to the products apart.", "eV": {"r²SCAN+rVV10": 1.88, "CCSD(T) on a cluster": 1.96, "HSE06-D3(BJ)": 1.92, "rev-vdW-DF2": 1.74, "RPBE": 2.25, "ωB97M-V on a cluster": 1.92}}, {"quantity": "adsorption energy", "definition": "The energy of the adsorbed complex less that of the reactants apart. It's negative where the gas binds, before it reacts. Only places near the reacting sites were searched.", "eV": {"r²SCAN+rVV10": -0.59, "CCSD(T) on a cluster": -0.45, "HSE06-D3(BJ)": -0.49, "rev-vdW-DF2": -0.49, "RPBE": -0.11, "ωB97M-V on a cluster": -0.49}}, {"quantity": "reaction energy", "definition": "The energy of the products apart less that of the reactants apart. It's negative where the step releases energy. The surface after was relaxed from this path's end, and may not be in its lowest form.", "eV": {"r²SCAN+rVV10": 1.29, "CCSD(T) on a cluster": 1.51, "HSE06-D3(BJ)": 1.43, "rev-vdW-DF2": 1.25, "RPBE": 1.77, "ωB97M-V on a cluster": 1.43}}, {"quantity": "reaction energy before anything leaves", "definition": "The energy of the path's end less that of the reactants apart.", "eV": {"r²SCAN+rVV10": 0.98, "CCSD(T) on a cluster": 1.28, "HSE06-D3(BJ)": 1.18, "rev-vdW-DF2": 0.97, "RPBE": 1.68, "ωB97M-V on a cluster": 1.17}}, {"quantity": "desorption energy of what leaves", "definition": "The energy of the products apart less that of the path's end. It includes the surface's relaxation afterwards, and no barrier to it was searched for.", "eV": {"r²SCAN+rVV10": 0.32, "CCSD(T) on a cluster": 0.23, "HSE06-D3(BJ)": 0.26, "rev-vdW-DF2": 0.28, "RPBE": 0.09, "ωB97M-V on a cluster": 0.26}}], "notes": ["Where two minima follow each other on the path, the saddle between them wasn't located. They can differ in conformation or in bonding.", "A separate search over sites and conformers found no product of this equation alone that lies more than 0.05 eV below this path's."], "states": {"about": "All of these are r²SCAN+rVV10's, unless a key names another method. An atom's number is its place in the cell, and a bonded neighbour is any atom within about 1.3 times the sum of the covalent radii, which at a saddle can be a mere contact. Energies count from the surface before the step, with any arriving gas far away. An imaginary wavenumber is from DFT's curvature along a direction that the optimiser's model gave, so its size is roughly a lower limit. Stiff vibrations are the harmonic ones above 1300 cm⁻¹, of the atoms around the reacting bonds alone. A slab's gap and edges are those of the whole thin slab at its k-points, surface states and underside included, so they aren't the material's own. Where a molecule has no bound empty level, its LUMO is a state of its box. The dipole is the whole cell's, and is positive where its positive end is on top. Bader's charges are from VASP's smooth valence density, in basins that critic2 found, and in tests lay up to 0.23 e from those of our DFT code (about 6% of Si's, and 10% of H's). ", "in_order": [{"state": "the surface before the step", "is": "a minimum", "lengths_Å": {"Si85–N99": 1.69}, "stiff_vibrations_per_cm": [3522], "bonded_neighbours_Å": {"Si85": "N99 1.69, N94 1.71, N79 1.73, Cl133 2.07", "N99": "H132 1.01, Si85 1.69, Si72 1.70"}, "bader_charges_e": {"Si85": 3.06, "N99": -2.03}, "gap_eV": {"r²SCAN+rVV10": 4.57, "HSE06-D3(BJ)": 4.97}, "band_edges_from_the_vacuum_eV": {"r²SCAN+rVV10": {"highest_filled": -6.42, "lowest_empty": -1.85}, "HSE06-D3(BJ)": {"highest_filled": -7.07, "lowest_empty": -2.1}}, "dipole_e_Å": -1.08, "angles_deg": {"Si85–N99–Si72": 129}}, {"state": "the first arriving gas", "is": "a molecule of HF", "lengths_Å": {"F142–H143": 0.92}, "stiff_vibrations_per_cm": [4055], "bonded_neighbours_Å": {"F142": "H143 0.92", "H143": "F142 0.92"}, "bader_charges_e": {"F142": -0.77, "H143": 0.77}, "homo_lumo_gap_eV": {"r²SCAN+rVV10": 9.72, "HSE06-D3(BJ)": 10.73}}, {"state": "the second arriving gas", "is": "a molecule of HF", "lengths_Å": {"F144–H145": 0.92}, "stiff_vibrations_per_cm": [4055], "bonded_neighbours_Å": {"F144": "H145 0.92", "H145": "F144 0.92"}, "bader_charges_e": {"F144": -0.77, "H145": 0.77}, "homo_lumo_gap_eV": {"r²SCAN+rVV10": 9.72, "HSE06-D3(BJ)": 10.73}}, {"state": "the adsorbed complex", "is": "a minimum off the path, the lowest that was found with the gas whole, which may lie at another site", "energy_eV": -0.59, "lengths_Å": {"F144–H143": 1.73, "F142–H143": 0.94, "F144–H145": 0.93, "H145–Cl141": 2.34, "F142–Cl137": 3.05}, "stiff_vibrations_per_cm": [3492, 3737, 3811], "bonded_neighbours_Å": {"Cl137": "Si89 2.06", "Cl141": "Si93 2.09", "F142": "H143 0.94", "H143": "F142 0.94", "F144": "H145 0.93", "H145": "F144 0.93"}, "bader_charges_e": {"Cl137": -0.76, "Cl141": -0.76, "F142": -0.81, "H143": 0.79, "F144": -0.78, "H145": 0.76, "sum over the atoms from the gas": -0.04}, "gap_eV": {"r²SCAN+rVV10": 4.58, "HSE06-D3(BJ)": 5.0}, "dipole_e_Å": -1.35}, {"state": "the path's start", "is": "a minimum", "energy_eV": 0.0, "lengths_Å": {"Si85–F142": 4.65, "F144–H143": 1.69, "N99–H145": 1.59, "F142–H143": 0.94, "F144–H145": 0.98, "Si85–N99": 1.74}}, {"state": "saddle 1", "is": "a saddle", "energy_eV": 1.02, "lengths_Å": {"Si85–F142": 2.37, "F144–H143": 1.02, "N99–H145": 1.04, "F142–H143": 1.33, "F144–H145": 2.02, "Si85–N99": 1.83}, "angles_deg": {"H143–F142–Si85": 90, "N99–Si85–F142": 67, "F142–H143–F144": 162, "H145–F144–H143": 78, "F144–H145–N99": 133, "Si85–N99–H145": 99}, "stiff_vibrations_per_cm": [1563, 2299, 3142, 3187], "bonded_neighbours_Å": {"Si85": "N94 1.69, N79 1.77, N99 1.83, Cl133 2.08", "N99": "H145 1.04, H132 1.04, Si72 1.82, Si85 1.83", "F142": "none", "H143": "F144 1.02", "F144": "H143 1.02", "H145": "N99 1.04"}, "bader_charges_e": {"Si85": 3.03, "N99": -1.84, "F142": -0.8, "H143": 0.75, "F144": -0.82, "H145": 0.51}, "gap_eV": {"r²SCAN+rVV10": 4.54, "HSE06-D3(BJ)": 4.98}, "dipole_e_Å": -1.46}, {"state": "intermediate 1", "is": "a minimum", "energy_eV": 0.49, "lengths_Å": {"Si85–F142": 1.7, "F144–H143": 0.93, "N99–H145": 1.03, "F142–H143": 1.73, "F144–H145": 3.66, "Si85–N99": 1.93}}, {"state": "intermediate 2", "is": "a minimum", "energy_eV": 0.11, "lengths_Å": {"Si85–F142": 1.67, "F144–H143": 0.94, "N99–H145": 1.03, "F142–H143": 2.75, "F144–H145": 2.62, "Si85–N99": 1.87}, "stiff_vibrations_per_cm": [1588, 3191, 3388, 3663], "bonded_neighbours_Å": {"Si85": "F142 1.67, N79 1.76, N94 1.80, N99 1.87, Cl133 2.24", "N99": "H132 1.02, H145 1.03, Si72 1.79, Si85 1.87", "F142": "Si85 1.67", "H143": "F144 0.94", "F144": "H143 0.94", "H145": "N99 1.03"}, "bader_charges_e": {"Si85": 3.08, "N99": -1.76, "F142": -0.87, "H143": 0.76, "F144": -0.8, "H145": 0.51}, "gap_eV": {"r²SCAN+rVV10": 4.55, "HSE06-D3(BJ)": 4.98}, "dipole_e_Å": -1.3}, {"state": "saddle 2", "is": "a saddle", "energy_eV": 1.05, "lengths_Å": {"Si85–F142": 1.62, "F144–H143": 0.93, "N99–H145": 1.01, "F142–H143": 2.33, "F144–H145": 3.58, "Si85–N99": 2.87}, "angles_deg": {"H143–F142–Si85": 111, "N99–Si85–F142": 58, "F142–H143–F144": 123, "H145–F144–H143": 64, "F144–H145–N99": 163, "Si85–N99–H145": 62}, "stiff_vibrations_per_cm": [1586, 3520, 3596, 3841], "bonded_neighbours_Å": {"Si85": "F142 1.62, N94 1.71, N79 1.75, Cl133 2.18", "N99": "H145 1.01, H132 1.01, Si72 1.72", "F142": "Si85 1.62", "H143": "F144 0.93", "F144": "H143 0.93", "H145": "N99 1.01"}, "bader_charges_e": {"Si85": 3.04, "N99": -1.7, "F142": -0.86, "H143": 0.77, "F144": -0.81, "H145": 0.54}, "gap_eV": {"r²SCAN+rVV10": 4.58, "HSE06-D3(BJ)": 5.0}, "dipole_e_Å": -1.41}, {"state": "the path's end", "is": "a minimum", "energy_eV": 0.98, "lengths_Å": {"Si85–F142": 1.63, "F144–H143": 0.93, "N99–H145": 1.01, "F142–H143": 2.39, "F144–H145": 2.76, "Si85–N99": 3.05}, "stiff_vibrations_per_cm": [1575, 3505, 3570, 3760], "bonded_neighbours_Å": {"Si85": "F142 1.63, N94 1.72, N79 1.78, N100 2.05, Cl133 2.26", "N99": "H145 1.01, H132 1.01, Si72 1.72", "F142": "Si85 1.63", "H143": "F144 0.93", "F144": "H143 0.93", "H145": "N99 1.01"}, "bader_charges_e": {"Si85": 3.06, "N99": -1.69, "F142": -0.86, "H143": 0.76, "F144": -0.79, "H145": 0.53}, "gap_eV": {"r²SCAN+rVV10": 4.57, "HSE06-D3(BJ)": 5.0}, "dipole_e_Å": -1.37, "other_bonds_since_the_reactants": "Si85–N100 formed"}, {"state": "the surface after the step", "is": "a minimum", "lengths_Å": {"Si85–F142": 1.64, "N99–H145": 1.01, "Si85–N99": 3.06}, "stiff_vibrations_per_cm": [1577, 3497, 3560], "bonded_neighbours_Å": {"Si85": "F142 1.64, N94 1.73, N79 1.78, N100 2.10, Cl133 2.20", "N99": "H145 1.01, H132 1.01, Si72 1.72", "F142": "Si85 1.64", "H145": "N99 1.01"}, "bader_charges_e": {"Si85": 3.06, "N99": -1.7, "F142": -0.86, "H145": 0.54}, "gap_eV": {"r²SCAN+rVV10": 4.59, "HSE06-D3(BJ)": 4.97}, "band_edges_from_the_vacuum_eV": {"r²SCAN+rVV10": {"highest_filled": -6.56, "lowest_empty": -1.97}, "HSE06-D3(BJ)": {"highest_filled": -7.2, "lowest_empty": -2.23}}, "dipole_e_Å": -1.19, "other_bonds_since_the_reactants": "Si85–N100 formed"}, {"state": "the leaving gas", "is": "a molecule of HF", "lengths_Å": {"F144–H143": 0.92}, "stiff_vibrations_per_cm": [4047], "bonded_neighbours_Å": {"H143": "F144 0.92", "F144": "H143 0.92"}, "bader_charges_e": {"H143": 0.78, "F144": -0.78}, "homo_lumo_gap_eV": {"r²SCAN+rVV10": 9.72, "HSE06-D3(BJ)": 10.73}}]}, "structures": {"about": "Positions in Å of the reacting groups and the atoms that hold them, with the vacuum along +z. The minima and saddles are r²SCAN+rVV10's. The slab is periodic in its plane, so two bonded atoms may be printed a cell apart.", "the path's start": "Si72 -1.15 2.39 11.57; N79 1.99 1.38 11.55; Si85 1.63 2.26 12.99; N94 2.20 3.85 13.02; N99 -0.11 2.30 12.99; N100 4.59 2.51 12.89; H132 -0.50 2.85 13.75; Cl133 2.31 1.46 14.77; F142 0.01 0.15 16.81; H143 -0.02 0.10 15.88; F144 -0.04 0.03 14.18; H145 -0.15 0.89 13.72", "saddle 1": "Si72 -1.18 2.39 11.52; N79 2.00 1.39 11.60; Si85 1.70 2.19 13.14; N94 2.18 3.81 13.09; N99 -0.13 2.15 12.99; N100 4.70 2.60 12.86; H132 -0.43 2.67 13.83; Cl133 2.82 1.21 14.60; F142 0.60 2.51 15.21; H143 0.36 1.21 15.30; F144 0.18 0.23 15.05; H145 -0.29 1.18 13.33", "saddle 2": "Si72 -1.24 2.49 11.55; N79 2.06 1.35 11.59; Si85 2.13 1.96 13.22; N94 2.20 3.67 13.18; N99 -0.57 2.91 13.07; N100 4.54 2.49 12.86; H132 -1.25 3.51 13.52; Cl133 3.21 1.20 14.95; F142 0.90 1.14 13.88; H143 1.31 0.66 16.12; F144 0.63 0.47 16.73; H145 -0.36 2.19 13.75", "the path's end": "Si72 -1.22 2.49 11.56; N79 2.11 1.35 11.55; Si85 2.35 1.98 13.20; N94 2.20 3.69 13.18; N99 -0.54 2.94 13.08; N100 4.33 2.41 12.87; H132 -1.28 3.41 13.58; Cl133 3.24 1.23 15.13; F142 1.06 1.19 13.81; H143 1.32 1.80 16.11; F144 0.52 2.21 16.38; H145 -0.16 2.26 13.71"}, "notes_on_the_results": {"doubts": ["The crystal's own narrow channels run straight through the slab, to its held back. Its lowest empty level lies at its back.", "The path's start lies 0.59 eV above the adsorbed complex. No path up to it was converged, so a higher saddle may lie there."]}, "run_times": ["search for the lowest product with the learned potential PET-MAD and D3(BJ), 2 runs (143 to 145 atoms): 370 to 551 s each on 16 vCPUs (AMD EPYC, Intel Xeon).", "search for the step's paths with the learned potential PET-MAD and D3(BJ), 2 runs (145 atoms): 14,773 to 16,433 s each on 16 vCPUs (AMD EPYC, Intel Xeon).", "starts for a second search with the learned potential PET-MAD and D3(BJ), 2 runs (145 atoms): 359 to 715 s each on 8 vCPUs (AMD EPYC, Intel Xeon).", "searches for saddles and their ends with a learned potential, and not DFT, 2 runs (145 atoms): 151 to 181 s each on one shared H100.", "first guesses at the step's saddles with the learned potential PET-MAD and D3(BJ) (143 atoms): 407 s on 16 vCPUs (Intel Xeon).", "relaxations with a learned potential, and not DFT (143 atoms): 44 s on one shared H100.", "checks of the proposed structures with the learned potential PET-MAD and D3(BJ) (143 atoms): 19 s on 8 vCPUs (Intel Xeon).", "single points on a second search's paths with the learned potential PET-MAD and D3(BJ) (145 atoms): 251 s on 4 vCPUs (AMD EPYC).", "search for adsorbed complexes with the learned potential PET-MAD and D3(BJ), 2 runs (145 atoms): 551 to 896 s each on 16 vCPUs (AMD EPYC, Intel Xeon).", "single points of a molecule or a capped cluster in HSE06-D3(BJ), ωB97M-V, r²SCAN+rVV10, in a triple-zeta basis, in PySCF, 4 runs (2 to 24 atoms): 7 to 200 s each on 8 vCPUs (AMD EPYC).", "CCSD(T) of a molecule or a capped cluster in a triple-zeta basis, with MP2 in a quadruple-zeta one, in PySCF, 2 runs (22 to 24 atoms): 1,028 to 1,791 s each on 16 vCPUs (Intel Xeon).", "CCSD(T) of a molecule or a capped cluster in a triple-zeta basis, with MP2 in a quadruple-zeta one, in PySCF, 2 runs (2 atoms): 5 to 10 s each on 8 vCPUs (AMD EPYC).", "single points of a molecule or a capped cluster in HSE06-D3(BJ), ωB97M-V, r²SCAN+rVV10, in a triple-zeta basis, in PySCF, 5 runs (26 atoms): 162 to 346 s each on 16 vCPUs (AMD EPYC, Intel Xeon).", "CCSD(T) of a molecule or a capped cluster in a triple-zeta basis, with MP2 in a quadruple-zeta one, in PySCF, in which at least one calculation stopped for want of memory, 5 runs (26 atoms): 75 to 150 s each on 16 vCPUs (AMD EPYC, Intel Xeon).", "CCSD(T) of a molecule or a capped cluster in a triple-zeta basis, with MP2 in a quadruple-zeta one, in PySCF, 5 runs (26 atoms): 1,704 to 2,732 s each on 32 vCPUs (AMD EPYC, Intel Xeon)."]}